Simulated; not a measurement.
{"formula": "La15Mg4In", "space_group": "P4/mmm", "property": "electric field gradients and quadrupole couplings", "method": {"name": "r²SCAN", "program": "dft", "known_error": "In our tests on 74 crystals, 83 quadrupole couplings of various elements lay typically 10% from the measured ones, and within 25% four times in five, though small ones can be far off."}, "notes": ["The gradients are for atoms at rest. Vzz is the tensor's principal value of largest size. A coupling is the size of eQVzz/h, for the isotope's tabulated quadrupole moment Q (Stone, IAEA, INDC(NDS)-0833, 2021). A site's number counts its element's sites in the structure's order.", "Spin–orbit coupling is left out, which can move the gradients at and beside In. In our tests it moved some heavy elements' by next to nothing, and Bi's in Bi₂Se₃ by over half."], "caution": "Some of these results are doubtful; see the notes after them.", "values": {"sites": {"La1": {"Vzz_1e21_V_per_m2": 13.5, "asymmetry": 0.0, "isotope": "139La", "quadrupole_coupling_size_MHz": 67.4, "highest_NQR_line_MHz": 14.4}, "La2": {"Vzz_1e21_V_per_m2": 10.4, "asymmetry": 0.01, "isotope": "139La", "quadrupole_coupling_size_MHz": 51.8, "highest_NQR_line_MHz": 11.1}, "La3": {"Vzz_1e21_V_per_m2": 10.6, "asymmetry": 0.0, "isotope": "139La", "quadrupole_coupling_size_MHz": 52.8, "highest_NQR_line_MHz": 11.3}, "La4": {"Vzz_1e21_V_per_m2": 10.6, "asymmetry": 0.0, "isotope": "139La", "quadrupole_coupling_size_MHz": 52.9, "highest_NQR_line_MHz": 11.3}, "La5": {"Vzz_1e21_V_per_m2": 12.6, "asymmetry": 0.02, "isotope": "139La", "quadrupole_coupling_size_MHz": 63.0, "highest_NQR_line_MHz": 13.5}, "La6": {"Vzz_1e21_V_per_m2": 10.6, "asymmetry": 0.09, "isotope": "139La", "quadrupole_coupling_size_MHz": 53.0, "highest_NQR_line_MHz": 11.3}, "Mg1": {"Vzz_1e21_V_per_m2": -0.01}, "Mg2": {"Vzz_1e21_V_per_m2": -0.02}, "In": {"Vzz_1e21_V_per_m2": -0.02}}}, "structure": {"cell": {"a": 5.12, "c": 25.609}, "sites": [["La", "1a", 0, 0, 0], ["La", "2e", 0, 0.5, 0.5], ["La", "2g", 0, 0, 0.2002], ["La", "2g", 0, 0, 0.3996], ["La", "4i", 0, 0.5, 0.0979], ["La", "4i", 0, 0.5, 0.2993], ["Mg", "2h", 0.5, 0.5, 0.1994], ["Mg", "2h", 0.5, 0.5, 0.3997], ["In", "1c", 0.5, 0.5, 0]], "relaxed_in": "r²SCAN", "starting_structure": "a calculated one from the Alexandria database"}, "ground_state": {"method": "r²SCAN", "program": "dft", "energy_above_hull_meV_per_atom": 34, "magnetic_order": "none"}, "notes_on_the_results": {"notes": ["At In, a coarser mesh of k-points changes the gradient by 162%.", "By Löwdin's projections, In's p orbital along the axis of Vzz holds 0.77 electrons, and the two across it 0.77 each on average. These counts move charge from anions to cations, so they compare only between sites with like neighbours, and to about 0.03 electron. In our tests an imbalance of under 0.2 electron followed the gradient poorly.", "At La1, La2, La3, La4, La5, La6, Mg1 and Mg2, a coarser mesh of k-points may change the gradient by up to a quarter, or by 0.04 × 10²¹ V/m² where it is small.", "At Mg1 the asymmetry comes out as 0.00, and 25Mg's coupling and highest NQR line as 0.026 and 0.008 MHz. Only Vzz is given as a value, and it shows only that the gradient is near zero, since in a metal so small a one may be mostly the k-mesh's noise.", "At Mg2 the asymmetry comes out as 0.00, and 25Mg's coupling and highest NQR line as 0.089 and 0.027 MHz. Only Vzz is given as a value, and it shows only that the gradient is near zero, since in a metal so small a one may be mostly the k-mesh's noise.", "At In the asymmetry comes out as 0.00, with Vzz along c, and 115In's coupling and highest NQR line as 0.325 and 0.054 MHz. Only Vzz is given as a value, and it shows only that the gradient is near zero, since in a metal so small a one may be mostly the k-mesh's noise."]}, "run_times": {"this_property": ["r²SCAN single point with electric field gradients, 2 runs (20 atoms): 17 s (324 k-points) and 29 s (128 k-points) on 16 vCPUs.", "r²SCAN single point (20 atoms, 324 k-points): 59 s on 16 vCPUs (Intel Xeon).", "Together these used 28 vCPU-minutes."]}}